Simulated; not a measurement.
{"formula": "LaMnAuGe2", "space_group": "I-4m2", "property": "relaxed structure and formation energy", "method": {"name": "r²SCAN", "program": "our DFT code", "known_error": "On magnetic metals in our tests, it missed measured formation enthalpies by 0.08 eV per atom and volumes by 2% on average. Its competing phases and elements may have used any of our builds. Put on one zero, their energies agreed within 0.13 meV per atom in nine of ten, but about one magnetic run in fifty ended in another state."}, "notes": ["A learned potential took the relaxation's first steps, and DFT finished it. No distortion of lower symmetry was looked for, except any that an order of spins or orbitals brings, so the crystal may be unstable against one.", "The values with spin–orbit coupling rest on a further run, with no atom moved and the spins started along c. All the others leave it out. In our tests on six compounds, our DFT code and VASP differed by 0.01 eV per atom on average in the coupling's effect on the formation energy.", "The hull is built from a list of measured and predicted phases of these elements, in the same method. Most of those were relaxed by a learned potential and then loosely by DFT, which in a few left the potential's cell as it was.", "In our tests the cohesive energies of 22 transition metals missed by 0.4 eV per atom on average, and a compound carries its elements' errors in proportion.", "The states at the Fermi level are averaged over about 0.1 eV.", "The formation energy is relative to double hcp La, antiferromagnetic δ-Mn (lower in r²SCAN than its usual form), fcc Au and diamond Ge.", "Our list of phases has no other structure of this formula, so none was compared.", "r²SCAN can give a metal moments that are too large, or that the real one lacks, and can choose the wrong order."], "values": {"formation_energy_eV_per_atom": -0.663, "energy_above_hull_meV_per_atom": 0, "cohesive_energy_eV_per_atom": 4.33, "band_gap_eV": 0.0, "states_at_fermi_level_per_eV_per_atom": 0.36, "unenhanced_sommerfeld_coefficient_mJ_per_K2_per_mol_of_atoms": 0.84, "density_g_per_cm3": 8.77, "volume_Å3_per_atom": 20.31, "magnetic_order": "ferromagnetic", "kind_of_order_is_decided_in_this_method": true, "net_moment_μB_per_formula_unit": 4.13, "formation_energy_with_spin_orbit_eV_per_atom": -0.674, "band_gap_with_spin_orbit_eV": 0.0, "states_at_fermi_level_with_spin_orbit_per_eV_per_atom": 0.35, "dimensions_of_bonding": 3, "is_polar": false, "nearest_neighbours_Å": {"Ge–Ge": 2.52, "Au–Ge": 2.61, "Mn–Ge": 2.61, "La–Ge": 3.31}, "neighbours": {"La": "8 Ge at 3.31 Å, 4 Mn at 3.47 Å and 4 Au at 3.47 Å", "Mn": "4 Ge at 2.61 Å, 4 Au at 3.06 Å and 4 La at 3.47 Å", "Au": "4 Ge at 2.61 Å, 4 Mn at 3.06 Å and 4 La at 3.47 Å", "Ge": "1 Ge at 2.52 Å, 2 Mn at 2.61 Å, 2 Au at 2.61 Å and 4 La at 3.31 Å"}, "lowest_mixture_of_other_formulas": [{"formula": "LaAuGe", "space_group": "P6_3mc", "share_of_atoms": 0.45, "formation_energy_eV_per_atom": -0.977, "structure_is_from": "the Materials Project"}, {"formula": "LaMn2Ge2", "space_group": "I4/mmm", "share_of_atoms": 0.25, "formation_energy_eV_per_atom": -0.653, "structure_is_from": "the Materials Project"}, {"formula": "Mn2Au", "space_group": "I4/mmm", "share_of_atoms": 0.15, "formation_energy_eV_per_atom": -0.344, "structure_is_from": "the Materials Project"}, {"formula": "Ge", "share_of_atoms": 0.15}], "energy_above_that_mixture_meV_per_atom": -8}, "structure": {"cell": {"a": 4.323, "c": 10.867}, "sites": [["La", "2a", 0, 0, 0], ["Mn", "2c", 0, 0.5, 0.25], ["Au", "2d", 0, 0.5, 0.75], ["Ge", "4e", 0, 0, 0.384]], "relaxed_in": "r²SCAN", "before_relaxation": {"source": "a calculated one from the Open Quantum Materials Database", "space_group": "I-4m2", "cell": {"a": 4.321, "c": 10.881}, "sites": [["La", "2a", 0, 0, 0], ["Mn", "2c", 0, 0.5, 0.25], ["Au", "2d", 0, 0.5, 0.75], ["Ge", "4e", 0, 0, 0.3834]]}}, "run_times": {"relaxation_and_ground_state": ["The learned potential PET-OMat, first guess at the structure, which DFT may not use (5 atoms): 8 s on 4 vCPUs (AMD EPYC).", "Our DFT code, r²SCAN single point, 5 runs (spin-polarised): from 11 s (5 atoms, 128 k-points) to 26 s (10 atoms, 256 k-points, light settings) on 4 vCPUs (AMD EPYC), summing to 91 s.", "Our DFT code, r²SCAN single point, 4 runs (spin-polarised): from 16 s (10 atoms, 256 k-points, light settings) to 55 s (20 atoms, 144 k-points, light settings) on 16 vCPUs (AMD EPYC), summing to 1.9 min.", "Our DFT code, r²SCAN relaxation (5 atoms, 400 k-points, spin-polarised, 5 steps): 27 s on 4 vCPUs (AMD EPYC).", "Our DFT code, r²SCAN relaxation (10 atoms, 200 k-points, spin-polarised, 4 steps): 18 s on 16 vCPUs (AMD EPYC).", "Our DFT code, r²SCAN single point with band energies (5 atoms, 864 k-points, bands at 199 k-points, spin-polarised): 16 s on 16 vCPUs (AMD EPYC).", "Our DFT code, r²SCAN single point with density of states (5 atoms, 243 k-points, 1,944-point k-mesh for the density of states, spin-polarised): 37 s on 4 vCPUs (AMD EPYC).", "Our DFT code, r²SCAN+SOC single point with density of states (5 atoms, 243 k-points, 1,944-point k-mesh for the density of states): 21 s on 16 vCPUs (AMD EPYC).", "Together these used 55 vCPU-minutes."]}}